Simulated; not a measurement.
{"material": "amorphous GaScO₃ on monolayer WSe₂", "family": "amorphous insulators on monolayer channels", "design": {"channel": "WSe2", "host": "Ga", "guest": "Sc", "share": 0.5, "nitrogen": 0}, "what": "one cell of amorphous GaScO₃", "formula": "Ga23Sc23O69", "method": "Quenched from the melt with the learned potential PET-MAD, which also gave the vibrations, and relaxed with its cell in r²SCAN (our DFT code). The gap with vibrations is from one snapshot, so its difference from the gap at rest is noisy. A gap is at Γ. It passes over one filled level for every 20 anions, and up to as many empty ones that are spread over fewer than ten atoms. The optical permittivity is from r²SCAN in VASP.", "check_against_measurements": {"summary": "This method failed its check, against 20 barriers for holes by photoemission on MoS₂ and WS₂ of one or more layers. A change of insulator was 1.31 eV off (root mean square), where 0.5 was allowed and predicting no change gives 1.28. The values were 1.0 eV off, and the worst, one each of TiO₂ and ZnO, 2.5 eV. Three changes of channel on silica were 0.95 eV off, against 0.57. Six conduction edges by internal photoemission were from 0.4 eV too low to 1.4 eV too high. These figures are from before hydrogen was tethered to the anions in the melt. The channel's gap, which the barrier for electrons subtracts, is unchecked, as are the density, the permittivity and the bonds.", "properties": {}}, "caveats": ["By our own rule, a cell is partly crystallised if its cations' strongest Bragg peak is over half a perfect crystal's. Glassy ones have 0.15 to 0.4 of it, and some lie between.", "The hybrid's gaps of these glasses can miss those of real films by about 2 eV either way. Silica's is 9.9 eV against a measured 8.9 (Afanas'ev and Stesmans, 2000)."], "quench_ps": 13.8, "partly_crystallised": false, "density_g_cm3": 4.313, "optical_permittivity_zz": 3.743, "gap_ev": {"r2scan": 3.708, "hse06": 4.778, "dielectric_dependent_pbe0": 5.69, "dielectric_dependent_pbe0_with_vibrations": 5.182}, "cations": {"Ga": {"anions_around": 4.565, "median_bond_angstrom": 1.888}, "Sc": {"anions_around": 5.87, "median_bond_angstrom": 2.108}}, "largest_force_left_ev_angstrom": 0.031, "structure_from_learned_potential": {"lattice_angstrom": [[11.329, 0.0, 0.0], [0.0, 11.329, 0.0], [0.0, 0.0, 11.329]], "sites_fractional": [["Sc", 0.4191, 0.2816, 0.2272], ["Ga", 0.7416, 0.9078, 0.1559], ["Ga", 0.8498, 0.4412, 0.6996], ["Ga", 0.974, 0.7419, 0.4051], ["Sc", 0.6573, 0.9054, 0.8648], ["O", 0.1085, 0.2858, 0.4835], ["O", 0.7829, 0.2429, 0.9744], ["O", 0.0897, 0.2256, 0.7398], ["Sc", 0.6815, 0.3563, 0.063], ["Sc", 0.6457, 0.5451, 0.8476], ["O", 0.0787, 0.5322, 0.8781], ["O", 0.0817, 0.0704, 0.3491], ["Ga", 0.0863, 0.6038, 0.6368], ["O", 0.8218, 0.488, 0.8614], ["O", 0.4028, 0.8659, 0.9676], ["O", 0.9627, 0.0657, 0.9051], ["O", 0.5064, 0.0255, 0.5295], ["O", 0.83, 0.2791, 0.7185], ["O", 0.9347, 0.6422, 0.025], ["Ga", 0.4259, 0.2555, 0.6255], ["O", 0.9547, 0.669, 0.7152], ["Sc", 0.492, 0.5316, 0.1266], ["Ga", 0.0082, 0.4198, 0.4922], ["Ga", 0.1651, 0.3226, 0.0651], ["O", 0.009, 0.4444, 0.662], ["O", 0.6883, 0.2761, 0.2272], ["Sc", 0.6881, 0.2344, 0.8107], ["O", 0.2677, 0.3905, 0.9526], ["O", 0.6224, 0.7237, 0.8408], ["Ga", 0.389, 0.0103, 0.8897], ["O", 0.668, 0.8409, 0.6221], ["Sc", 0.8254, 0.3736, 0.3077], ["Ga", 0.1469, 0.176, 0.5974], ["O", 0.0238, 0.1807, 0.1456], ["O", 0.831, 0.7173, 0.4954], ["O", 0.9637, 0.6769, 0.2511], ["O", 0.7809, 0.0278, 0.5283], ["Sc", 0.3742, 0.9745, 0.6332], ["O", 0.8274, 0.8397, 0.8293], ["Sc", 0.1498, 0.3808, 0.7914], ["O", 0.3062, 0.1472, 0.5984], ["Ga", 0.0313, 0.7668, 0.1249], ["O", 0.8421, 0.4306, 0.1302], ["Ga", 0.3743, 0.4886, 0.6724], ["Sc", 0.9496, 0.4583, 0.9926], ["O", 0.26, 0.9705, 0.785], ["O", 0.8382, 0.4217, 0.4988], ["O", 0.5127, 0.9885, 0.777], ["O", 0.4001, 0.7995, 0.6777], ["Sc", 0.9282, 0.1315, 0.7362], ["Ga", 0.9848, 0.6711, 0.8717], ["O", 0.3024, 0.9149, 0.4765], ["O", 0.1865, 0.6956, 0.122], ["O", 0.3515, 0.9105, 0.2399], ["O", 0.9144, 0.9045, 0.3752], ["O", 0.0429, 0.5863, 0.4755], ["Ga", 0.4216, 0.3133, 0.9181], ["Sc", 0.4294, 0.724, 0.8466], ["O", 0.5561, 0.8229, 0.4232], ["O", 0.0187, 0.0672, 0.5916], ["O", 0.6535, 0.5439, 0.0526], ["O", 0.0389, 0.3044, 0.9545], ["O", 0.7465, 0.0663, 0.7841], ["O", 0.37, 0.6418, 0.5003], ["O", 0.7183, 0.7625, 0.2403], ["Sc", 0.7896, 0.7338, 0.6918], ["O", 0.2398, 0.266, 0.1968], ["O", 0.0604, 0.8181, 0.896], ["Ga", 0.1896, 0.825, 0.7866], ["Sc", 0.8006, 0.6156, 0.1617], ["Ga", 0.2564, 0.7588, 0.5086], ["O", 0.1417, 0.7692, 0.3845], ["O", 0.5952, 0.6012, 0.4588], ["O", 0.4701, 0.6844, 0.2165], ["O", 0.2544, 0.6938, 0.8539], ["O", 0.4873, 0.5809, 0.7356], ["O", 0.4718, 0.4443, 0.2857], ["Ga", 0.7528, 0.563, 0.4813], ["Sc", 0.1123, 0.5543, 0.2719], ["Ga", 0.9273, 0.9121, 0.9319], ["Sc", 0.2218, 0.5753, 0.9869], ["O", 0.4874, 0.3516, 0.0748], ["O", 0.7577, 0.5383, 0.3127], ["O", 0.5875, 0.3702, 0.8793], ["Sc", 0.5238, 0.7205, 0.5834], ["O", 0.3979, 0.6165, 0.0057], ["O", 0.3947, 0.1564, 0.9493], ["O", 0.7327, 0.5593, 0.6633], ["O", 0.0979, 0.9127, 0.1712], ["O", 0.5742, 0.2125, 0.6709], ["O", 0.3611, 0.3402, 0.7577], ["O", 0.6531, 0.9317, 0.028], ["Ga", 0.5864, 0.699, 0.3238], ["Ga", 0.9895, 0.026, 0.2093], ["Ga", 0.9297, 0.1852, 0.012], ["Sc", 0.0983, 0.2481, 0.3066], ["O", 0.8352, 0.0541, 0.1607], ["O", 0.0046, 0.404, 0.3192], ["O", 0.8707, 0.1871, 0.3653], ["O", 0.1082, 0.473, 0.1086], ["O", 0.4545, 0.1465, 0.3151], ["O", 0.2438, 0.4872, 0.3434], ["O", 0.6646, 0.9912, 0.3006], ["Ga", 0.9302, 0.0558, 0.455], ["Ga", 0.7414, 0.1322, 0.2749], ["O", 0.4167, 0.3984, 0.54], ["O", 0.216, 0.5083, 0.6755], ["Ga", 0.3872, 0.5003, 0.4117], ["Sc", 0.7346, 0.8779, 0.444], ["Sc", 0.3565, 0.7846, 0.1189], ["Sc", 0.1997, 0.9284, 0.324], ["Sc", 0.4757, 0.984, 0.3603], ["Sc", 0.6393, 0.043, 0.6371], ["O", 0.8935, 0.857, 0.0814], ["O", 0.1532, 0.7605, 0.636]]}, "structure_after_r2scan": {"lattice_angstrom": [[11.149, -0.169, 0.064], [-0.169, 11.363, 0.439], [0.064, 0.439, 11.391]], "sites_fractional": [["Sc", 0.4043, 0.2636, 0.2457], ["Ga", 0.7535, 0.915, 0.1479], ["Ga", 0.8375, 0.4389, 0.7174], ["Ga", 0.9796, 0.7419, 0.4003], ["Sc", 0.6623, 0.9019, 0.8582], ["O", 0.1044, 0.2976, 0.492], ["O", 0.7656, 0.2305, 0.9883], ["O", 0.0931, 0.2268, 0.7444], ["Sc", 0.6724, 0.3452, 0.0713], ["Sc", 0.6355, 0.5361, 0.8579], ["O", 0.0726, 0.5403, 0.8801], ["O", 0.0919, 0.0768, 0.3602], ["Ga", 0.0793, 0.6071, 0.6452], ["O", 0.8087, 0.4845, 0.8702], ["O", 0.4269, 0.8581, 0.9599], ["O", 0.9569, 0.0733, 0.9096], ["O", 0.5231, 0.0275, 0.5078], ["O", 0.8107, 0.2794, 0.7379], ["O", 0.9162, 0.6403, 0.0166], ["Ga", 0.4205, 0.2633, 0.6381], ["O", 0.9494, 0.6738, 0.7174], ["Sc", 0.4825, 0.5129, 0.1362], ["Ga", 0.0013, 0.4285, 0.5001], ["Ga", 0.1471, 0.3151, 0.077], ["O", 0.9955, 0.4458, 0.6687], ["O", 0.6786, 0.2665, 0.2437], ["Sc", 0.6607, 0.2116, 0.8304], ["O", 0.2587, 0.3734, 0.9601], ["O", 0.6302, 0.7182, 0.8358], ["Ga", 0.4055, 0.0027, 0.8751], ["O", 0.6728, 0.8354, 0.6127], ["Sc", 0.8129, 0.381, 0.315], ["Ga", 0.1497, 0.1814, 0.6051], ["O", 0.0367, 0.1894, 0.1433], ["O", 0.8282, 0.7148, 0.4812], ["O", 0.9716, 0.683, 0.2487], ["O", 0.7836, 0.0341, 0.5111], ["Sc", 0.385, 0.9756, 0.618], ["O", 0.8328, 0.841, 0.8274], ["Sc", 0.14, 0.3784, 0.8034], ["O", 0.3098, 0.1491, 0.595], ["Ga", 0.0503, 0.7904, 0.1351], ["O", 0.832, 0.4289, 0.1387], ["Ga", 0.3654, 0.4967, 0.6676], ["Sc", 0.9403, 0.4609, 0.996], ["O", 0.2736, 0.9706, 0.7769], ["O", 0.8292, 0.4202, 0.4956], ["O", 0.5234, 0.9832, 0.757], ["O", 0.4088, 0.8003, 0.6753], ["Sc", 0.9217, 0.1434, 0.7434], ["Ga", 0.9835, 0.6815, 0.8723], ["O", 0.3252, 0.907, 0.4674], ["O", 0.1855, 0.7005, 0.1114], ["O", 0.3708, 0.8806, 0.2346], ["O", 0.9178, 0.917, 0.3639], ["O", 0.0486, 0.5933, 0.4817], ["Ga", 0.4149, 0.3066, 0.924], ["Sc", 0.4332, 0.7204, 0.842], ["O", 0.5677, 0.8076, 0.4125], ["O", 0.0151, 0.0748, 0.6022], ["O", 0.6424, 0.5314, 0.0517], ["O", 0.0195, 0.3107, 0.9511], ["O", 0.7473, 0.0625, 0.7755], ["O", 0.3621, 0.6381, 0.5129], ["O", 0.724, 0.7652, 0.2218], ["Sc", 0.7812, 0.7306, 0.7025], ["O", 0.231, 0.2912, 0.2194], ["O", 0.0651, 0.8264, 0.8868], ["Ga", 0.1943, 0.8274, 0.7768], ["Sc", 0.7963, 0.6201, 0.1506], ["Ga", 0.2514, 0.7575, 0.4986], ["O", 0.1398, 0.7977, 0.3835], ["O", 0.5806, 0.5861, 0.464], ["O", 0.4849, 0.6637, 0.2163], ["O", 0.2563, 0.698, 0.8549], ["O", 0.4827, 0.5788, 0.7396], ["O", 0.4682, 0.4174, 0.2998], ["Ga", 0.7447, 0.5593, 0.4886], ["Sc", 0.113, 0.5573, 0.2589], ["Ga", 0.9324, 0.9153, 0.9255], ["Sc", 0.2168, 0.5737, 0.9866], ["O", 0.4729, 0.3311, 0.0872], ["O", 0.7388, 0.5469, 0.3112], ["O", 0.5801, 0.3624, 0.8874], ["Sc", 0.5218, 0.7164, 0.5797], ["O", 0.3954, 0.6059, 0.0097], ["O", 0.452, 0.1482, 0.9165], ["O", 0.7287, 0.5561, 0.6632], ["O", 0.1177, 0.935, 0.1722], ["O", 0.5719, 0.2153, 0.6679], ["O", 0.3542, 0.3405, 0.764], ["O", 0.6769, 0.9456, 0.0134], ["Ga", 0.6047, 0.6839, 0.3191], ["Ga", 0.0011, 0.0268, 0.2266], ["Ga", 0.9191, 0.1784, 0.0209], ["Sc", 0.0811, 0.2579, 0.3211], ["O", 0.8511, 0.0617, 0.1586], ["O", 0.9985, 0.4186, 0.3271], ["O", 0.889, 0.1944, 0.3554], ["O", 0.1002, 0.4703, 0.1068], ["O", 0.3751, 0.0965, 0.3013], ["O", 0.2661, 0.5388, 0.3192], ["O", 0.6692, 0.9908, 0.2882], ["Ga", 0.943, 0.055, 0.4605], ["Ga", 0.7572, 0.1306, 0.2763], ["O", 0.4014, 0.4041, 0.5446], ["O", 0.2074, 0.5131, 0.6893], ["Ga", 0.3979, 0.509, 0.4096], ["Sc", 0.7383, 0.8784, 0.4423], ["Sc", 0.3703, 0.768, 0.1172], ["Sc", 0.2352, 0.9605, 0.3121], ["Sc", 0.4863, 0.9648, 0.3505], ["Sc", 0.6459, 0.0591, 0.6236], ["O", 0.9099, 0.8624, 0.0804], ["O", 0.1562, 0.764, 0.6339]]}, "run_times": ["r²SCAN and HSE06 on the channel in our DFT code, 2 runs (3 to 12 atoms): 24 to 45 s each on 16 vCPUs (AMD EPYC, Intel Xeon).", "melt, quench and vibrations of the glass with PET-MAD, 6 runs (115 atoms): 1,742 to 2,979 s each on 4 vCPUs (AMD EPYC, Intel Xeon).", "r²SCAN relaxation of the glass in our DFT code, 6 runs (115 atoms): 110 to 466 s each on 16 vCPUs (AMD EPYC, Intel Xeon).", "levels of the glass in our DFT code, once with HSE06 and twice with dielectric-dependent PBE0, 6 runs (115 atoms): 327 to 579 s each on 16 vCPUs (AMD EPYC).", "melt and quench of the film with PET-MAD, 16 runs (147 atoms): 1,223 to 2,974 s each on 4 vCPUs (AMD EPYC, Intel Xeon).", "relaxation of the sheet on the film with PET-MAD and D3, 16 runs (183 atoms): 375 to 988 s each on 4 vCPUs (AMD EPYC, Intel Xeon).", "r²SCAN+rVV10 relaxation of the stack in our DFT code, 16 runs (183 atoms): 73 to 356 s each on 16 vCPUs (AMD EPYC, Intel Xeon)."]}